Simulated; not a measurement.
{"formula": "MgCO3", "space_group": "R-3c", "property": "point defect", "of": {"defect": "F on O's site"}, "method": {"name": "DD-RSH-CAM supercell at one k-point, with the atoms held where r²SCAN left them after a search in PBEsol, and corrected for its size", "program": "VASP 6.6.1, with our DFT code for the band gap and the permittivities, and pydefect 0.10.1 for the correction", "known_error": "Seventeen donors' levels were 0.19 eV from measured ones on average, but the six deeper than 0.1 eV were 0.4 off and the worst 1.7."}, "notes": ["Charges from +1 to −1 were calculated, in a supercell of 110 atoms whose images lie 10.3 Å apart. There, at one mean-value k-point, away from Γ, VASP relaxed ten defect structures with PBEsol, and then, with r²SCAN, the best at each charge that the defect held. A relaxation stops, often at its first step in the second functional, once it is predicted to gain under 4 meV more in the first or 8 meV in the second, and that gain is counted. One that runs out of steps may have up to 50 meV left. The size correction (after Kumagai and Oba) uses a static permittivity of 5.5 to 7.1 by axis.", "Only the nearest neighbours are listed, so longer bonds may be left out.", "In our tests on nine oxides of Zn, Cd or main-group metals, DD-RSH-CAM's gap was always wider than the measured one, by 0.7 eV on average. So this gap may be too wide, and levels may lie nearer one edge or both than is given.", "The remaining notes are on the crystal's structure and ground state.", "The gap in r²SCAN is typically 20 to 30% too narrow, by our tests."], "caution": "Some of these results are doubtful; see the notes after them.", "structure": {"cell": {"a": 4.636, "c": 14.949}, "sites": [["Mg", "6b", 0, 0, 0], ["C", "6a", 0, 0, 0.25], ["O", "18e", 0.277, 0, 0.25]], "relaxed_in": "r²SCAN", "starting_structure": "a measured one from the Crystallography Open Database"}, "values": {"host_band_gap_eV": 10.14, "stable_charges": [1, 0, -1], "transition_levels": [{"charges": "+1/0", "above_valence_band_eV": 5.99, "below_conduction_band_eV": 4.15}, {"charges": "0/-1", "above_valence_band_eV": 7.16, "below_conduction_band_eV": 2.98}]}, "ground_state": {"method": "r²SCAN", "program": "our DFT code", "energy_above_hull_meV_per_atom": 0, "magnetic_order": "none"}, "notes_on_the_results": {"notes": ["VASP then ran DD-RSH-CAM on three of the defect's structures and on the perfect cell, with the atoms held. Those are the states that were stable in r²SCAN or might become so, and the hybrid hasn't tested any other charge. The valence-band top is the perfect cell's highest level, moved by r²SCAN's step from its k-point to the true top, and the gap of 10.1 eV is DD-RSH-CAM's by our DFT code. DD-RSH-CAM's share of exact exchange falls from 100% at short range to 38% at long range, which is the inverse of the crystal's electronic permittivity, and is half way between at 0.3 Å.", "As the Fermi level rises through the gap, the defect's charge goes from +1 to 0, then −1. (+1/0) lies 5.99 eV above the valence-band top and 4.15 eV below the conduction-band bottom. (0/−1) lies 7.16 eV above the valence-band top and 2.98 eV below the conduction-band bottom.", "Counting from the valence-band top, the study from r²SCAN's energies, in HSE06's gap of 7.2 eV, has (+1/0) at 4.00 eV; (0/−1) at 5.17 eV. That puts (+1/0) 3.16 eV and (0/−1) 1.99 eV below HSE06's conduction-band bottom.", "At a charge of +1, it has 1 C at 1.45 Å and 1 Mg at 2.26 Å, where O had 1 C at 1.28 Å and 1 Mg at 2.10 Å. At a charge of 0, with one unpaired electron and 60% of the atoms' spin on one C, it has 2 Mg at 1.95 Å and 1 C at 2.05 Å, where O had 1 C at 1.28 Å and 2 Mg at 2.10 Å, and lies 0.4 Å off the site. At a charge of −1, it has 2 Mg at 1.87 to 1.92 Å and 1 C at 2.22 Å, where O had 1 C at 1.28 Å and 1 Mg at 2.10 Å, and lies 0.6 Å off the site.", "At a charge of +1, DD-RSH-CAM leaves a force of 1.6 eV/Å, net of any in the perfect cell, on an atom, so that state might gain up to some tenths of an eV by relaxing.", "The remaining notes are on the crystal's structure and ground state.", "Learned potentials relaxed some other structures of this formula and put them higher, and DFT didn't calculate them, so one may still be lower."]}, "run_times": {"this_property": ["Our DFT code, r²SCAN DFPT permittivity and Born charges with their ground state (10 atoms, 100 k-points, further k-points of its own for the field's response): 10 s on 4 vCPUs (AMD EPYC).", "Our DFT code, RPA@r²SCAN dielectric matrix at one q-point with its ground state (10 atoms, 9 k-points, 833 empty bands, 150 eV screening cutoff): 8 s on 4 vCPUs (AMD EPYC).", "Our DFT code, DD-RSH-CAM single point (10 atoms, 4×4×4 k-mesh): 11 s on 16 vCPUs (AMD EPYC).", "Our DFT code, DD-RSH-CAM's screened stand-in single point with band energies (10 atoms, 4×4×4 k-mesh, bands at 4 k-points): 21 s on 16 vCPUs (AMD EPYC).", "Our DFT code, r²SCAN single point (10 atoms, 100 k-points): 6 s on 4 vCPUs (AMD EPYC).", "Our DFT code, HSE06 single point with band energies (10 atoms, 4×4×4 k-mesh, bands at 4 k-points): 15 s on 16 vCPUs (AMD EPYC).", "Our DFT code, r²SCAN single point with band energies (10 atoms, 200 k-points, bands at 4 k-points): 4 s on 4 vCPUs (AMD EPYC).", "Our DFT code, r²SCAN DFPT Γ-point phonons, permittivity and Born charges with their ground state (10 atoms, 100 k-points, further k-points of its own for the field's response): 9 s on 16 vCPUs (AMD EPYC).", "pydefect, finite-size charge corrections, 11 runs: 3 s each on 4 vCPUs (AMD EPYC), summing to 33 s.", "Its runs, timed or not, include those on the perfect crystal, and the semilocal search for the defect's structures."]}}